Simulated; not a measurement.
{"formula": "Ti2GaN", "space_group": "P6_3/mmc", "property": "surface energy and work function", "of": {"face": "(1 0 -1 1)", "termination": "half a plane of N, with Ga at 0.21 Å beneath it as cut"}, "method": {"name": "r²SCAN on a slab", "program": "dft", "known_error": "In our r²SCAN tests, work functions were 0.2 eV too low on average and up to 0.7 (37 faces of 16 crystals), and five elements' mean surface energies within 21% of measurement; compounds' are untested."}, "notes": ["The surface stress is rough: in our test on one face of a metal, it went from 0.8 to 1.9 N/m with the mesh and the thickness.", "The cut leaves half of one plane on each side, and a face that ends in a whole plane can have very different values.", "The cut breaks 27.2 Ti–Ti (2.88 to 3.00 Å), 12.3 Ti–N (2.08 Å), 9.9 Ga–Ga (3.00 Å) and 9.9 Ti–Ga (2.77 Å) bonds per nm², for the two new faces together.", "The slab is bare and stoichiometric. A learned potential (PET-OMat) chose its cut and starting positions, from which r²SCAN relaxed it. A reconstruction may have been missed, and no other thickness was tried."], "values": {"surface_energy_J_per_m2": 1.97, "work_function_eV": 4.13, "tensile_surface_stress_averaged_over_directions_N_per_m": 1.3, "outer_atoms_move_out_from_slab_middle_A": {"N": -0.2}}, "structure": {"cell": {"a": 2.997, "c": 13.263}, "sites": [["Ti", "4f", "1/3", "2/3", 0.5869], ["Ga", "2c", "1/3", "2/3", 0.25], ["N", "2a", 0, 0, 0]], "relaxed_in": "r²SCAN", "starting_structure": "a calculated one from the Materials Project", "slab": {"atoms": 80, "thickness_A": 12.7, "surface_cell": {"a": 5.99, "b": 13.6, "gamma": 83.7}}}, "ground_state": {"method": "r²SCAN", "program": "dft", "energy_above_hull_meV_per_atom": 0, "magnetic_order": "none"}, "notes_on_the_results": {"notes": ["Another cut of this face gives 2.02 J/m², as the mean of its two sides."]}, "run_times": {"this_property": ["The learned potential PET-OMat, first guess at the structure, which DFT may not use (8 atoms): 14 s on 4 vCPUs (Intel Xeon).", "The learned potential PET-OMat, screening and relaxations of candidate slabs, 3 runs (at most 112 atoms): from 30 s (1 face) to 4.3 min (13 faces) on 16 vCPUs (AMD EPYC), summing to 5.5 min.", "r²SCAN relaxation in a fixed cell, 4 runs (cell with vacuum): from 3.8 min (32 atoms, 39 k-points, 5 steps) to 27 min (80 atoms, 21 k-points, 7 steps) on 16 vCPUs, summing to 48 min.", "r²SCAN relaxation in a fixed cell (8 atoms, 169 k-points, cell with vacuum, 4 steps): 32 s on 4 vCPUs (AMD EPYC).", "r²SCAN single point, 6 runs: from 69 s (16 atoms, 1,250 k-points) to 6.6 min (80 atoms, 40 k-points, cell with vacuum) on 16 vCPUs, summing to 17 min.", "r²SCAN single point, 4 runs (8 atoms): from 12 s (1,805 k-points) to 3.4 min (1,976 k-points) on 4 vCPUs, summing to 4.9 min.", "Together these used 19 vCPU-hours.", "These runs were for 5 cuts of its faces together."]}}